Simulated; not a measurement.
{"material": "amorphous SiO₂/largely crystalline HfO₂ with an oxide layer of 75% Li and 25% Pr", "family": "dipole layers between amorphous silica and largely crystalline hafnia", "design": {"dopant": "Pr", "codopant": "Li", "share": 75}, "added_cations_1e14_per_cm2": {"Li": 5.44, "Pr": 1.81}, "method": "Learned potentials made this structure. NEP89 quenched the two films, and PET-MAD relaxed them, and then, with every mass set to 25 u, melted the middle of the stack at 5000 K, held it at 3200 K for 4.5 ps, cooled it to 1400 K in 9 ps and then to 100 K, and relaxed it. r²SCAN in our DFT code at 500 eV (PAW, Γ point, dipole correction) then relaxed it for up to 12 steps, towards 0.12 eV/Å. Atoms tagged 0 stayed where the potentials put them, and those tagged 2 moved as one body. The undoped stacks' and crystalline oxides' values were calculated beforehand in our DFT code, with the same PAW files. A threshold shift is the vacuum step of a blank, which is the same stack with a layer of HfO₂, less this stack's. The learned potential is poor for open 4f shells, so it melted La in place of Pr, and only the DFT relaxation tells the two apart. There Pr is trivalent, with its 4f electrons held in the core, so their levels are left out of the gap.", "check_against_measurements": "This method missed its check: for six elements, differences between mean shifts were 0.32 V off, where 0.25 was allowed and predicting no change gives 0.44. That supports a large change's direction, and not its size. The other quantities are unchecked. No measured shift was compared for Li. No measured shift was compared for Pr.", "limits": "There is no silicon channel, gate metal or fixed charge, and the layer was put at the interface by hand. The potentials have no explicit long-range electrostatics. PET-MAD's energies favour large dipoles more than r²SCAN's do, so it probably exaggerates differences between layers. The slab's free faces can set its gap. The melt's height is fixed by an assumed volume for each oxide, which the added thickness mostly repeats.", "note": "This is one small glass. Its step scatters from glass to glass by 0.6 to 1.2 V, depending on the layer, so only the mean of many is a prediction. A state's shares are as our DFT code divides it among the atoms, and another division would give other shares.", "caution": "Some of these results are doubtful; see the notes after them.", "zero_of_the_shifts": "The blank only adds HfO₂ to HfO₂, which should shift nothing, yet its vacuum step lies 0.26 ± 0.05 V from that of the stack with no layer, for an unknown cause. So the zero of these shifts is unsure by about that much, and those from the blank were mostly more negative than the measured ones.", "threshold_shift_of_all_cells_V": {"mean": -0.906, "standard_error": 0.068, "cells": 128, "mean_from_the_stack_with_no_layer": -0.641}, "r2SCAN": {"vacuum_step_hafnia_less_silica_eV": -1.243, "slab_gap_eV": 4.19, "highest_filled_state_shares": {"Si": 0.02, "O": 0.95, "Hf": 0.0, "Pr": 0.02, "Li": 0.0}, "lowest_empty_state_shares": {"Si": 0.0, "O": 0.39, "Hf": 0.61, "Pr": 0.0, "Li": 0.0}, "threshold_shift_V": -0.899, "largest_force_left_eV_per_angstrom": 0.074, "dopants": {"Li": {"effective_coordination_number": 3.44, "oxygen_bond_angstrom": 1.955, "share_of_its_oxygens_on_Si": 0.79, "share_of_its_oxygens_on_Hf": 0.37}, "Pr": {"effective_coordination_number": 5.56, "oxygen_bond_angstrom": 2.464, "share_of_its_oxygens_on_Si": 0.67, "share_of_its_oxygens_on_Hf": 0.42}}, "Si_O_Si_bridges": 41, "oxygens_on_one_Si": 15, "O_O_bonds": 0}, "structure_from_the_learned_potentials": {"cell_angstrom": [10.5, 10.5, 28.0], "elements": "Si Si O O O Si O Si Si O O Si O O Si O O O O O O Si O O Si Si Si Si O O O Si O O O O Si O Si O O O O O Si O O O Si O O Si O Si O O Si O O O Si O Si O O O O O Si O Si O Hf O Hf O O O O O O O O O Hf Hf Hf Hf O O O O O O O Hf Hf Hf O O O O O Hf Hf O O O O Hf O Hf O O O Hf O Hf Hf O Hf O O Hf O O O O Hf Hf Hf O Hf O O O O O Hf O Hf O O O O Pr Li O Li O Li O Pr O Li Li Li O", "tags": "11010011101110000100101101000010011000100000001101111100010111110011101111111111112121212122211211222122222122221212212212121221212111212111122211111111111111", "positions_angstrom": [[0.035, 6.663, 16.285], [5.727, 7.524, 9.47], [6.332, 1.3, 5.202], [9.619, 5.764, 10.409], [5.314, 8.679, 8.41], [4.929, 1.329, 6.056], [4.994, 1.677, 12.034], [8.532, 4.457, 10.469], [0.047, 10.029, 11.188], [9.841, 3.925, 6.929], [7.694, 9.184, 17.947], [1.03, 3.205, 13.265], [1.324, 3.295, 11.621], [1.359, 10.039, 5.449], [8.41, 9.022, 7.396], [3.289, 8.158, 5.629], [5.456, 6.79, 6.425], [8.628, 7.957, 11.51], [3.045, 9.826, 7.642], [9.927, 9.384, 6.967], [4.498, 6.63, 10.017], [8.284, 3.799, 7.391], [0.599, 6.731, 12.252], [8.98, 10.376, 11.102], [10.483, 0.13, 6.094], [0.215, 0.256, 14.054], [7.74, 1.018, 5.976], [6.879, 6.454, 7.12], [4.402, 2.863, 6.136], [0.426, 1.409, 6.964], [0.712, 0.901, 10.602], [3.821, 6.833, 6.408], [3.861, 0.31, 5.366], [9.394, 7.08, 15.103], [7.337, 4.754, 11.488], [8.003, 7.577, 6.791], [0.567, 2.962, 7.355], [3.082, 6.84, 7.886], [0.374, 2.49, 10.502], [7.867, 2.301, 6.963], [8.279, 9.181, 8.988], [9.19, 0.723, 5.223], [6.716, 6.516, 8.739], [3.444, 5.372, 5.782], [4.472, 10.071, 8.415], [1.948, 3.514, 6.781], [9.806, 0.065, 18.874], [4.258, 0.103, 9.91], [2.856, 9.693, 6.011], [0.754, 8.051, 16.838], [9.38, 3.048, 10.932], [3.374, 5.797, 9.091], [6.456, 8.139, 10.732], [8.732, 3.83, 14.102], [8.104, 3.951, 8.983], [0.556, 2.949, 8.973], [3.469, 4.04, 6.731], [0.495, 9.794, 12.736], [7.447, 10.14, 6.758], [4.345, 6.102, 12.938], [7.769, 6.714, 15.034], [4.316, 9.496, 12.192], [10.035, 7.235, 11.154], [9.228, 0.262, 14.646], [3.98, 4.497, 8.236], [5.157, 0.792, 7.589], [2.234, 5.713, 10.156], [7.916, 2.64, 13.363], [5.039, 0.182, 11.375], [7.414, 4.981, 6.695], [7.779, 9.254, 10.621], [0.386, 8.564, 10.483], [7.779, 6.833, 18.489], [4.322, 5.043, 15.523], [7.783, 0.517, 18.808], [3.107, 8.093, 14.518], [10.203, 4.228, 13.486], [6.616, 7.329, 14.075], [4.066, 10.411, 16.702], [3.017, 5.265, 17.933], [7.093, 7.003, 16.495], [1.632, 10.445, 17.84], [2.415, 9.467, 22.789], [5.77, 2.642, 19.129], [2.413, 2.783, 21.264], [4.652, 6.804, 14.727], [5.913, 8.032, 21.269], [2.564, 9.249, 16.134], [4.163, 6.629, 20.783], [6.513, 10.248, 15.601], [9.415, 9.463, 22.794], [7.663, 9.151, 20.977], [2.413, 1.407, 22.736], [7.545, 4.87, 18.219], [7.818, 5.166, 14.389], [4.165, 0.118, 22.361], [7.6, 1.364, 15.269], [2.505, 4.154, 16.315], [2.414, 6.658, 22.739], [0.664, 9.15, 20.974], [0.666, 6.63, 20.782], [5.726, 0.04, 18.655], [0.663, 3.901, 20.971], [5.914, 2.784, 21.264], [7.665, 0.116, 22.362], [2.411, 4.216, 22.79], [7.662, 6.631, 20.783], [9.668, 5.85, 17.384], [4.162, 1.38, 20.78], [7.664, 5.367, 22.362], [0.666, 1.379, 20.778], [9.414, 2.783, 21.263], [0.718, 3.174, 17.179], [5.915, 4.212, 22.793], [3.779, 2.657, 16.864], [4.163, 5.367, 22.365], [7.665, 1.379, 20.779], [5.844, 9.206, 17.125], [0.664, 5.366, 22.362], [9.414, 6.654, 22.737], [0.751, 1.669, 18.568], [4.164, 3.901, 20.976], [2.403, 8.059, 19.119], [9.414, 8.033, 21.268], [9.452, 7.809, 19.186], [4.167, 9.153, 20.972], [9.414, 1.403, 22.732], [2.485, 2.362, 19.203], [2.415, 8.034, 21.267], [4.299, 1.58, 18.548], [0.665, 0.118, 22.36], [5.918, 2.495, 15.012], [3.884, 6.808, 18.636], [0.438, 1.747, 13.465], [5.913, 9.461, 22.798], [7.902, 1.75, 17.261], [9.414, 4.214, 22.791], [4.242, 7.789, 16.84], [9.048, 3.795, 17.541], [9.489, 2.686, 19.141], [0.53, 8.945, 18.699], [5.915, 1.401, 22.731], [7.664, 3.901, 20.974], [5.911, 6.652, 22.739], [2.227, 3.58, 14.239], [2.946, 7.678, 11.944], [8.034, 1.468, 11.685], [6.678, 10.496, 11.054], [4.477, 1.371, 15.527], [5.856, 7.51, 18.971], [0.929, 5.127, 11.111], [1.414, 10.393, 15.061], [5.524, 3.618, 13.023], [1.152, 5.739, 15.617], [6.998, 6.825, 12.113], [0.316, 6.016, 13.88], [5.394, 3.685, 16.45], [8.912, 3.222, 15.589]]}, "structure_after_r2SCAN": {"cell_angstrom": [10.5, 10.5, 28.0], "elements": "Si Si O O O Si O Si Si O O Si O O Si O O O O O O Si O O Si Si Si Si O O O Si O O O O Si O Si O O O O O Si O O O Si O O Si O Si O O Si O O O Si O Si O O O O O Si O Si O Hf O Hf O O O O O O O O O Hf Hf Hf Hf O O O O O O O Hf Hf Hf O O O O O Hf Hf O O O O Hf O Hf O O O Hf O Hf Hf O Hf O O Hf O O O O Hf Hf Hf O Hf O O O O O Hf O Hf O O O O Pr Li O Li O Li O Pr O Li Li Li O", "tags": "11010011101110000100101101000010011000100000001101111100010111110011101111111111112121212122211211222122222122221212212212121221212111212111122211111111111111", "positions_angstrom": [[0.211, 6.08, 16.164], [5.726, 7.524, 9.468], [6.332, 1.3, 5.202], [9.704, 5.528, 10.416], [5.314, 8.679, 8.41], [4.929, 1.329, 6.056], [4.993, 1.449, 12.127], [8.594, 4.264, 10.486], [0.133, 9.783, 11.048], [9.841, 3.925, 6.929], [7.936, 8.578, 17.772], [1.179, 2.821, 13.156], [1.391, 2.992, 11.516], [1.359, 10.039, 5.449], [8.41, 9.022, 7.396], [3.289, 8.158, 5.629], [5.456, 6.79, 6.425], [8.676, 7.726, 11.439], [3.045, 9.826, 7.642], [9.927, 9.384, 6.967], [4.484, 6.641, 10.0], [8.284, 3.799, 7.391], [0.654, 6.551, 12.219], [9.067, 10.139, 11.186], [10.483, 0.13, 6.094], [0.454, -0.158, 13.909], [7.74, 1.018, 5.976], [6.879, 6.454, 7.12], [4.402, 2.863, 6.136], [0.426, 1.409, 6.964], [0.696, 0.672, 10.382], [3.821, 6.833, 6.408], [3.861, 0.31, 5.366], [9.552, 6.508, 15.001], [7.437, 4.532, 11.546], [8.003, 7.577, 6.791], [0.567, 2.962, 7.355], [3.082, 6.84, 7.886], [0.389, 2.269, 10.409], [7.867, 2.301, 6.963], [8.279, 9.181, 8.988], [9.19, 0.723, 5.223], [6.716, 6.516, 8.739], [3.444, 5.372, 5.782], [4.472, 10.071, 8.415], [1.948, 3.514, 6.781], [10.026, -0.576, 18.718], [4.306, 0.088, 9.914], [2.856, 9.693, 6.011], [0.918, 7.477, 16.695], [9.391, 2.802, 10.858], [3.378, 5.788, 9.081], [6.5, 8.028, 10.748], [8.908, 3.341, 14.003], [8.104, 3.951, 8.983], [0.556, 2.949, 8.973], [3.469, 4.04, 6.731], [0.78, 9.501, 12.52], [7.447, 10.14, 6.758], [4.47, 5.709, 12.804], [7.923, 6.165, 14.946], [4.347, 9.268, 12.101], [10.095, 7.025, 11.101], [9.472, -0.259, 14.489], [3.98, 4.497, 8.236], [5.157, 0.792, 7.589], [2.262, 5.648, 10.164], [8.08, 2.192, 13.234], [5.074, 0.013, 11.387], [7.414, 4.981, 6.695], [7.828, 9.108, 10.638], [0.386, 8.316, 10.32], [7.989, 6.163, 18.362], [4.567, 4.472, 15.3], [8.012, -0.102, 18.631], [3.238, 7.587, 14.409], [10.35, 3.839, 13.394], [6.778, 6.81, 13.993], [4.294, 9.871, 16.557], [3.295, 4.671, 17.732], [7.251, 6.439, 16.403], [1.863, 9.801, 17.718], [2.634, 8.741, 22.634], [5.984, 1.963, 18.954], [2.632, 2.056, 21.108], [4.796, 6.293, 14.607], [6.131, 7.305, 21.114], [2.748, 8.76, 16.019], [4.382, 5.902, 20.628], [6.741, 9.691, 15.437], [9.633, 8.737, 22.638], [7.882, 8.424, 20.821], [2.631, 0.68, 22.58], [7.74, 4.216, 18.052], [7.928, 4.606, 14.374], [4.384, -0.609, 22.205], [7.815, 0.821, 15.109], [2.685, 3.556, 16.166], [2.632, 5.931, 22.583], [0.882, 8.424, 20.818], [0.885, 5.903, 20.627], [5.966, -0.604, 18.492], [0.882, 3.174, 20.815], [6.132, 2.057, 21.108], [7.883, -0.61, 22.206], [2.63, 3.489, 22.634], [7.88, 5.904, 20.627], [9.859, 5.231, 17.246], [4.381, 0.653, 20.624], [7.883, 4.64, 22.207], [0.885, 0.652, 20.622], [9.632, 2.056, 21.108], [0.945, 2.564, 17.048], [6.134, 3.485, 22.637], [3.957, 2.073, 16.7], [4.382, 4.64, 22.209], [7.884, 0.652, 20.623], [6.106, 8.608, 16.937], [0.883, 4.64, 22.206], [9.633, 5.927, 22.581], [0.965, 1.025, 18.414], [4.383, 3.175, 20.82], [2.608, 7.396, 18.975], [9.632, 7.306, 21.112], [9.668, 7.145, 19.036], [4.385, 8.427, 20.817], [9.632, 0.676, 22.576], [2.704, 1.681, 19.049], [2.633, 7.307, 21.111], [4.51, 0.916, 18.352], [0.883, -0.609, 22.204], [6.181, 1.988, 14.994], [4.122, 6.211, 18.473], [0.597, 1.366, 13.379], [6.132, 8.734, 22.642], [8.182, 1.147, 17.093], [9.633, 3.487, 22.635], [4.444, 7.24, 16.695], [9.258, 3.146, 17.396], [9.702, 2.025, 18.996], [0.729, 8.297, 18.57], [6.133, 0.675, 22.575], [7.883, 3.175, 20.818], [6.13, 5.926, 22.583], [2.416, 3.14, 14.091], [2.999, 7.401, 11.978], [8.103, 1.256, 11.559], [6.733, 10.361, 11.079], [4.714, 0.836, 15.326], [6.086, 6.863, 18.853], [0.991, 4.882, 11.053], [1.645, 9.942, 14.922], [5.719, 3.325, 13.085], [1.347, 5.192, 15.482], [7.066, 6.552, 12.002], [0.448, 5.635, 13.759], [5.592, 3.138, 16.396], [9.18, 2.654, 15.434]]}, "notes_on_the_results": {"known_limit": "Where our DFT code holds a lanthanide's 4f shell in the core, it uses pslibrary's PAW files with an added f projector. That projector was set by agreement with VASP, so a repeat in VASP isn't wholly independent. "}, "run_times": ["melt and quench of 2 cells with the learned potential PET-MAD, 64 runs (158 atoms): 2,025 to 6,160 s each on 4 vCPUs (AMD EPYC, Intel Xeon).", "r²SCAN relaxation in our DFT code, 128 runs (158 atoms): 114 to 981 s each on 16 vCPUs (AMD EPYC, Intel Xeon).", "HSE06 single point in our DFT code, 4 runs (158 atoms): 711 to 928 s each on 16 vCPUs (Intel Xeon)."]}